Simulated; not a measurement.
{"formula": "K2UHfN4", "space_group": "P2/m", "property": "band gap", "method": {"name": "HSE06, without phonons or spin–orbit coupling, but for the values that name the coupling", "program": "dft", "known_error": "In our three tests on gaps that end in an empty f level, HSE06 without spin–orbit coupling lay 0 to 1.1 eV above the measured optical gap."}, "notes": ["The change that spin–orbit coupling makes to the gap is from HSE06 made self-consistent with it.", "Coordinates of k are in the reciprocal axes of the conventional cell.", "The remaining notes are on the crystal's structure and ground state.", "In our tests against measurement, r²SCAN bound U₂N₃ too strongly, by 0.12 to 0.15 eV per atom, though it had UN's formation energy right."], "values": {"band_gap_eV": 2.3, "gap_type": "direct", "valence_top_at": "zone-boundary point k = (0.5, 0, −0.5)", "conduction_bottom_at": "zone-boundary point k = (0.5, 0, −0.5)", "least_direct_gap_eV": 2.3, "band_gap_with_spin_orbit_eV": 2.12, "gap_type_with_spin_orbit": "indirect", "least_direct_gap_with_spin_orbit_eV": 2.23}, "structure": {"cell": {"a": 5.757, "b": 3.447, "c": 6.657, "beta": 106.7}, "sites": [["K", "1a", 0, 0, 0], ["K", "1e", 0.5, 0.5, 0], ["U", "1f", 0, 0.5, 0.5], ["Hf", "1g", 0.5, 0, 0.5], ["N", "2m", 0.2195, 0, 0.6654], ["N", "2n", 0.2695, 0.5, 0.3358]], "relaxed_in": "r²SCAN", "starting_structure": "a calculated one from the Alexandria database"}, "ground_state": {"method": "r²SCAN", "program": "dft", "energy_above_hull_meV_per_atom": 0, "band_gap_eV": 1.14, "band_gap_with_spin_orbit_eV": 0.88, "magnetic_order": "none"}, "run_times": {"this_property": ["HSE06 single point with band energies, 2 runs (8 atoms): 23 s (45 k-points, bands at 2 k-points) and 37 s (128 k-points, bands at 1 k-point) on 16 vCPUs.", "HSE06+SOC single point with band energies (8 atoms, 45 k-points, bands at 2 k-points): 2.8 min on 16 vCPUs (Intel Xeon).", "Together these used 60 vCPU-minutes."]}}